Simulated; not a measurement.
{"formula": "HgZnTe2", "space_group": "Cm", "property": "effective masses", "method": {"name": "r²SCAN+rVV10 without spin–orbit coupling or phonons, as the bare bands' conductivity masses, averaged over each edge's carriers at 300 K", "program": "The DFT code and BoltzTraP2 26.3.1", "known_error": "In our tests against HSE06 with spin–orbit coupling, r²SCAN's mean masses were 8% off for the electrons of 12 semiconductors and 13% off for the holes of nine, which were mostly too light."}, "notes": ["A carrier's mass is the harmonic mean over directions.", "The distance to the next band is the least at one k-point, among the states within 0.1 eV of the edge.", "Spin–orbit coupling on its heavy atoms can change the masses markedly.", "The remaining notes are on the crystal's structure and ground state.", "The ground state's two gaps alone don't show whether spin–orbit coupling has inverted the bands.", "Without spin–orbit coupling, a narrow gap in r²SCAN+rVV10 of a compound of Sb, Te, Hg or Tl can be too wide as well as too narrow.", "With spin–orbit coupling a gap in r²SCAN+rVV10 is usually too narrow, unless the bands are inverted, so it needn't be nearer the real one than the gap without."], "structure": {"cell": {"a": 14.747, "b": 4.436, "c": 7.739, "beta": 99.67}, "sites": [["Hg", "2a", 0, 0, 0], ["Hg", "2a", 0.2449, 0, 0.7335], ["Zn", "2a", 0.4938, 0, 0.4837], ["Zn", "2a", 0.7486, 0, 0.2426], ["Te", "2a", 0.194, 0, 0.0683], ["Te", "2a", 0.4384, 0, 0.7892], ["Te", "2a", 0.6747, 0, 0.5302], ["Te", "2a", 0.9301, 0, 0.3169]], "relaxed_in": "r²SCAN+rVV10", "starting_structure": "a calculated one from the Alexandria database"}, "values": {"electron_mass_mₑ": 0.057, "electron_masses_by_direction_mₑ": {"along b": 0.053, "at 12° from [10−1]": 0.056, "at 23° from [101]": 0.062}, "electron_density_of_states_mass_mₑ": 0.051, "effective_density_of_conduction_states_at_300_K_per_cm3": 2.9e+17, "conduction_bottom_at": "Γ", "distance_to_the_next_conduction_band_eV": 0.74, "hole_mass_mₑ": 0.36, "hole_masses_by_direction_mₑ": {"along b": 0.18, "at 23° from the normal to the ab plane": 0.54, "at 3° from [10−1]": 1.4}, "hole_density_of_states_mass_mₑ": 0.6, "effective_density_of_valence_states_at_300_K_per_cm3": 1.2e+19, "valence_top_at": "Γ", "distance_to_the_next_valence_band_eV": 0.01}, "ground_state": {"method": "r²SCAN+rVV10", "program": "dft", "energy_above_hull_meV_per_atom": 8, "magnetic_order": "none"}, "run_times": {"this_property": ["r²SCAN+rVV10 single point with band energies, 6 runs (8 atoms, 96 k-points): from 10 s (bands at 49 k-points) to 25 s (bands at 249 k-points) on 16 vCPUs (AMD EPYC), summing to 2.1 min.", "BoltzTraP2, band interpolation and Boltzmann transport (8 atoms, 4 bands, 596 irreducible k-points): 31 s on 4 vCPUs (AMD EPYC).", "Together these used 35 vCPU-minutes."]}}